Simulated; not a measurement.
{"material": "I4/mmm In(101) on F-43m CdS(110)", "family": "metals on semiconductors and insulators", "design": {"substrate": "CdS F-43m", "film": "In", "fit": 1}, "method": "One abrupt interface between two stoichiometric slabs in vacuum, at 0 K, with the film strained to the substrate. Indices are on the axes of each space group's standard setting. Each crystal was relaxed beforehand in r²SCAN+rVV10 in VASP. The learned potential PET-MAD ranked its faces and endings, and with D3 chose the arrangement, and but for magnetic metals and some other magnets set the film's thinning and inner displacements and each slab's far face, which DFT holds as they are. r²SCAN+rVV10 in our DFT code (PAW, 480 eV, dipole correction) relaxed up to 6 Å on each side of the interface, and the same atoms of each slab alone, for up to three pairs of endings. The values are those of the pair with the highest work of separation less the cost of its two cuts, which is the potential's less what the bare slabs gain in DFT. Band edges are those of the unstrained bulk crystals in HSE06, plus any spin–orbit shift from r²SCAN in VASP, lined up by the atoms' potentials in each slab's middle, and followed to the interface along any field there.", "check_against_measurements": {"summary": "The barriers were compared with published measurements on 249 pairs, whatever face was measured and with a pair's two barriers related by its measured gap, and were 0.45 eV off for electrons and 0.53 for holes (root mean square), with the largest misses on wide gaps. Their differences between two substrates under one metal beat predicting none, though for electrons only narrowly without the gaps of over 5 eV, but those between two metals on one substrate didn't: they were 0.44 eV off against 0.38, though 70% of those measured at 0.2 eV or more had the right sign. The works were compared with those of 62 pairs, mostly from liquid drops on ceramics or glass and then raised by 28% (the median by which the solid metals' calculated surface energies exceed their liquids' measured surface tensions), and were 0.76 J/m² too high on average, most of all on nitrides, SiC and diamond, and their differences were worse than predicting none (1.04 against 0.54 J/m²). The dipole is unchecked. Where two metals' barriers were calculated to differ by 0.65 eV or more, the measured difference was typically a third of that, so a ranking of metals is the calculation's, and may not hold in real contacts. The 25 electron barriers that were calculated at 0.6 eV or less, with 1.5 eV or more for holes, were 0.5 eV too low on average. About a fifth of the library was added after this comparison: most of its magnets, ordered alloys and semimetals, every crystal of over 24 atoms, and those with Pr, Nd or a noble gas. Eleven electron barriers with those metals, seven of them Cr's, were then 0.77 eV off, or 0.43 without Cr on BN, which was 2.2 eV too low. Three more were stopped unfinished.", "properties": {"electron barrier": {"bar": "missed, with an error in a change of substrate of 0.63 eV, against a bar of 0.40 and 1.31 for predicting no change", "least_change_taken_as_resolved": "0.65 eV"}, "hole barrier": {"bar": "missed, with an error in a change of substrate of 0.80 eV, against a bar of 0.40 and 1.71 for predicting no change", "least_change_taken_as_resolved": "0.8 eV"}}, "failed": {"a barrier's change between two metals on one substrate": "an error of 0.44 eV, against a bar of 0.40 and 0.38 for predicting no change", "work of separation": "an error in a change of 1.04 J/m², against a bar of 0.45 and 0.54 for predicting no change"}}, "warnings": ["Nothing tests how far the two crystals would react in time, or whether this interface could be grown. Other faces, endings or oxygen contents can give very different values."], "caution": "Some of these results are doubtful; see the notes after them.", "substrate": {"formula": "CdS", "space_group": "F-43m", "face": "(110)", "cells_in_the_ending": 1, "outer_planes_before_relaxing": "CdS, CdS at 2.1 Å", "on_the_relaxed_bare_face": "each element's outermost atom lies at a depth of 0.0 Å for S and 0.7 Å for Cd", "hse06_gap_eV": 2.11, "r2scan_rvv10_gap_without_spin_orbit_coupling_eV": 1.5, "spin_orbit_coupling_included": true, "bare_ionisation_energy_eV": 6.69, "bare_electron_affinity_eV": 4.58}, "film": {"formula": "In", "space_group": "I4/mmm", "face": "(101)", "cells_in_the_ending": 1, "outer_planes_before_relaxing": "In, In at 2.7 Å", "note": "The lattice lengths are the unstrained crystal's, and the bare levels the strained film's.", "bare_work_function_eV": 3.98}, "fit": "10 cells of In(101) on 4 of CdS(110), with [10-1] along [001], in 97.2 Å² and 138 atoms; the film is strained by +1.7% and +0.3% in the plane and −1.5% along its normal", "values": {"electron_barrier_eV": 0.35, "hole_barrier_eV": 1.76, "work_of_separation_J_per_m2": 0.58, "shortest_distance_across_A": 2.62, "interface_dipole_eV": -0.96}, "standard_errors": {}, "definitions": {"electron_barrier_eV": "The substrate's conduction edge less the Fermi level.", "hole_barrier_eV": "The Fermi level less the substrate's valence edge.", "work_of_separation_J_per_m2": "The energy to part the interface into two relaxed slabs, with the film still strained.", "shortest_distance_across_A": "The shortest distance between an atom of the substrate and one of the film.", "interface_dipole_eV": "How far joining raises the film's levels against the substrate's, from where a common vacuum level puts them."}, "search": ["the learned potential PET-MAD, with D3's dispersion, relaxed 32 placings, and has a work of separation of 0.58 J/m² for this one", "CdS ends, before relaxing and in one cell of its face, in CdS, CdS at 2.1 Å"], "other_endings": [], "bonding": "shortest distance across 2.62 Å (In–S, the film's atom first); contacts within 1.17 times their covalent radii and 0.7 Å of both atoms' shortest: In–S 4.1 per nm² at 2.62–2.65 Å, In–Cd 6.2 per nm² at 2.88–3.29 Å", "structure": {"cell_A": [[0.0, 5.862, 0.0], [-16.58, 0.0, 0.0], [0.0, 0.0, 48.0]], "symbols": "Cd S Cd S Cd S Cd S Cd S Cd S Cd S Cd S Cd S Cd S Cd S Cd S Cd S Cd S Cd S Cd S Cd S Cd S Cd S Cd S Cd S Cd S Cd S Cd S Cd S Cd S Cd S Cd S Cd S Cd S Cd S Cd S Cd S Cd S Cd S Cd S Cd S Cd S Cd S Cd S Cd S Cd S Cd S Cd S In In In In In In In In In In In In In In In In In In In In In In In In In In In In In In In In In In In In In In In In In In In In In In In In In In", "substrate_atoms": 88, "positions_from_the_learned_potential_A": [[-12.43, 0.44, 7.62], [-10.36, 1.59, 6.98], [-10.36, 2.96, 9.07], [-12.43, 4.42, 9.24], [-12.43, 0.05, 11.31], [-10.36, 1.51, 11.21], [-10.36, 2.93, 13.32], [-12.44, 4.4, 13.32], [-12.44, 0.0, 15.39], [-10.36, 1.47, 15.39], [-10.36, 2.93, 17.46], [-12.44, 4.4, 17.46], [-12.44, 0.0, 19.53], [-10.36, 1.47, 19.53], [-10.36, 2.93, 21.61], [-12.44, 4.4, 21.61], [-12.43, 5.85, 23.67], [-10.36, 1.45, 23.7], [-10.35, 2.87, 25.78], [-12.4, 4.36, 25.75], [-12.41, 5.79, 27.81], [-10.36, 1.47, 27.91], [-8.28, 0.44, 7.62], [-6.21, 1.59, 6.98], [-6.21, 2.96, 9.07], [-8.28, 4.42, 9.24], [-8.29, 0.05, 11.31], [-6.21, 1.51, 11.21], [-6.22, 2.93, 13.32], [-8.29, 4.4, 13.32], [-8.29, 0.0, 15.39], [-6.22, 1.47, 15.39], [-6.22, 2.93, 17.46], [-8.29, 4.4, 17.46], [-8.29, 0.0, 19.53], [-6.22, 1.47, 19.53], [-6.22, 2.93, 21.61], [-8.29, 4.4, 21.61], [-8.3, 5.85, 23.68], [-6.25, 1.48, 23.69], [-6.22, 2.94, 25.76], [-8.31, 4.38, 25.77], [-8.32, 5.78, 27.85], [-6.23, 1.42, 27.79], [-4.14, 0.44, 7.62], [-2.06, 1.59, 6.98], [-2.07, 2.96, 9.07], [-4.14, 4.42, 9.24], [-4.14, 0.05, 11.31], [-2.07, 1.51, 11.21], [-2.07, 2.93, 13.32], [-4.15, 4.4, 13.32], [-4.15, 0.0, 15.39], [-2.07, 1.47, 15.39], [-2.07, 2.93, 17.46], [-4.15, 4.4, 17.46], [-4.15, 0.0, 19.53], [-2.07, 1.47, 19.53], [-2.07, 2.93, 21.61], [-4.15, 4.4, 21.61], [-4.19, 0.01, 23.66], [-2.07, 1.4, 23.6], [-2.07, 3.0, 25.51], [-4.16, 4.41, 25.75], [-4.11, 5.81, 27.88], [-2.06, 1.49, 27.56], [-16.57, 0.44, 7.62], [-14.5, 1.59, 6.98], [-14.5, 2.96, 9.07], [-16.57, 4.42, 9.24], [-16.58, 0.05, 11.31], [-14.5, 1.51, 11.21], [-14.51, 2.93, 13.32], [0.0, 4.4, 13.32], [0.0, 0.0, 15.39], [-14.51, 1.47, 15.39], [-14.51, 2.93, 17.46], [0.0, 4.4, 17.46], [0.0, 0.0, 19.53], [-14.51, 1.47, 19.53], [-14.51, 2.93, 21.61], [0.0, 4.4, 21.61], [-16.53, 0.01, 23.65], [-14.47, 1.47, 23.69], [-14.51, 2.94, 25.75], [-16.57, 4.41, 25.73], [-0.05, 5.78, 27.88], [-14.51, 1.4, 27.77], [-8.61, 1.06, 41.02], [-10.27, 2.07, 38.34], [-10.27, 0.13, 35.76], [-8.72, 1.3, 32.86], [-6.82, 1.93, 30.33], [-10.27, 3.99, 41.02], [-11.92, 5.0, 38.34], [-11.92, 3.06, 35.76], [-10.24, 4.31, 33.07], [-8.05, 4.73, 30.5], [-11.92, 1.06, 41.02], [-13.58, 2.07, 38.34], [-13.58, 0.13, 35.76], [-11.88, 1.24, 32.84], [-10.39, 2.66, 30.28], [-13.58, 3.99, 41.02], [-15.24, 5.0, 38.34], [-15.24, 3.06, 35.76], [-13.57, 4.11, 33.23], [-12.69, 4.71, 30.45], [-15.24, 1.06, 41.02], [-0.32, 2.07, 38.34], [-0.32, 0.13, 35.76], [-15.08, 1.16, 33.22], [-13.85, 1.87, 30.3], [-0.32, 3.99, 41.02], [-1.98, 5.0, 38.34], [-1.98, 3.06, 35.76], [-0.37, 4.1, 33.13], [-15.86, 4.32, 30.34], [-1.98, 1.06, 41.02], [-3.63, 2.07, 38.34], [-3.63, 0.13, 35.76], [-2.01, 1.14, 33.36], [-0.39, 1.32, 30.82], [-3.63, 3.99, 41.02], [-5.29, 5.0, 38.34], [-5.29, 3.06, 35.76], [-3.58, 4.14, 33.11], [-2.0, 3.51, 29.23], [-5.29, 1.06, 41.02], [-6.95, 2.07, 38.34], [-6.95, 0.13, 35.76], [-5.5, 1.21, 33.22], [-3.66, 1.29, 30.81], [-6.95, 3.99, 41.02], [-8.61, 5.0, 38.34], [-8.61, 3.06, 35.76], [-6.9, 4.15, 33.21], [-4.72, 4.28, 30.32]], "relaxed_positions_A": [[-12.43, 0.44, 7.62], [-10.36, 1.59, 6.98], [-10.36, 2.96, 9.07], [-12.43, 4.42, 9.24], [-12.43, 0.05, 11.31], [-10.36, 1.51, 11.21], [-10.36, 2.93, 13.32], [-12.44, 4.4, 13.32], [-12.44, 0.0, 15.39], [-10.36, 1.47, 15.39], [-10.36, 2.93, 17.46], [-12.44, 4.4, 17.46], [-12.44, 0.0, 19.53], [-10.36, 1.47, 19.53], [-10.36, 2.93, 21.61], [-12.44, 4.4, 21.61], [-12.42, 5.84, 23.69], [-10.36, 1.45, 23.69], [-10.35, 2.86, 25.78], [-12.4, 4.36, 25.76], [-12.39, 5.75, 27.85], [-10.35, 1.47, 27.93], [-8.28, 0.44, 7.62], [-6.21, 1.59, 6.98], [-6.21, 2.96, 9.07], [-8.28, 4.42, 9.24], [-8.29, 0.05, 11.31], [-6.21, 1.51, 11.21], [-6.22, 2.93, 13.32], [-8.29, 4.4, 13.32], [-8.29, 0.0, 15.39], [-6.22, 1.47, 15.39], [-6.22, 2.93, 17.46], [-8.29, 4.4, 17.46], [-8.29, 0.0, 19.53], [-6.22, 1.47, 19.53], [-6.22, 2.93, 21.61], [-8.29, 4.4, 21.61], [-8.29, 5.84, 23.69], [-6.24, 1.47, 23.68], [-6.22, 2.93, 25.76], [-8.31, 4.36, 25.77], [-8.31, 5.75, 27.88], [-6.19, 1.37, 27.74], [-4.14, 0.44, 7.62], [-2.06, 1.59, 6.98], [-2.07, 2.96, 9.07], [-4.14, 4.42, 9.24], [-4.14, 0.05, 11.31], [-2.07, 1.51, 11.21], [-2.07, 2.93, 13.32], [-4.15, 4.4, 13.32], [-4.15, 0.0, 15.39], [-2.07, 1.47, 15.39], [-2.07, 2.93, 17.46], [-4.15, 4.4, 17.46], [-4.15, 0.0, 19.53], [-2.07, 1.47, 19.53], [-2.07, 2.93, 21.61], [-4.15, 4.4, 21.61], [-4.19, 0.01, 23.67], [-2.07, 1.39, 23.58], [-2.07, 2.95, 25.53], [-4.14, 4.38, 25.72], [-4.08, 5.74, 27.89], [-2.06, 1.44, 27.57], [-16.57, 0.44, 7.62], [-14.5, 1.59, 6.98], [-14.5, 2.96, 9.07], [-16.57, 4.42, 9.24], [-16.58, 0.05, 11.31], [-14.5, 1.51, 11.21], [-14.51, 2.93, 13.32], [0.0, 4.4, 13.32], [0.0, 0.0, 15.39], [-14.51, 1.47, 15.39], [-14.51, 2.93, 17.46], [0.0, 4.4, 17.46], [0.0, 0.0, 19.53], [-14.51, 1.47, 19.53], [-14.51, 2.93, 21.61], [0.0, 4.4, 21.61], [-16.53, 0.01, 23.67], [-14.47, 1.47, 23.68], [-14.5, 2.93, 25.75], [-16.57, 4.38, 25.71], [-0.04, 5.73, 27.88], [-14.51, 1.36, 27.73], [-8.63, 1.13, 41.13], [-10.29, 2.14, 38.45], [-10.29, 0.2, 35.87], [-8.71, 1.31, 32.86], [-6.74, 1.89, 30.28], [-10.29, 4.06, 41.13], [-11.95, 5.07, 38.45], [-11.95, 3.14, 35.87], [-10.28, 4.28, 33.18], [-7.94, 4.75, 30.56], [-11.95, 1.13, 41.13], [-13.61, 2.14, 38.45], [-13.61, 0.2, 35.87], [-11.88, 1.28, 32.86], [-10.36, 2.85, 30.18], [-13.61, 4.06, 41.13], [-15.26, 5.07, 38.45], [-15.26, 3.14, 35.87], [-13.66, 4.11, 33.31], [-12.76, 4.76, 30.53], [-15.26, 1.13, 41.13], [-0.34, 2.14, 38.45], [-0.34, 0.2, 35.87], [-15.08, 1.18, 33.32], [-13.91, 1.88, 30.27], [-0.34, 4.06, 41.13], [-2.0, 5.07, 38.45], [-2.0, 3.14, 35.87], [-0.41, 4.2, 33.2], [-15.91, 4.36, 30.39], [-2.0, 1.13, 41.13], [-3.66, 2.14, 38.45], [-3.66, 0.2, 35.87], [-2.01, 1.2, 33.46], [-0.4, 1.4, 30.9], [-3.66, 4.06, 41.13], [-5.32, 5.07, 38.45], [-5.32, 3.14, 35.87], [-3.56, 4.2, 33.18], [-2.05, 3.5, 29.19], [-5.32, 1.13, 41.13], [-6.97, 2.14, 38.45], [-6.97, 0.2, 35.87], [-5.51, 1.19, 33.33], [-3.66, 1.4, 30.9], [-6.97, 4.06, 41.13], [-8.63, 5.07, 38.45], [-8.63, 3.14, 35.87], [-6.88, 4.13, 33.3], [-4.75, 4.37, 30.4]], "largest_force_eV_per_A": 0.018}, "notes_on_the_results": {"known_limit": "Against measurements of liquid metals on crystals with a gap, this method's works of separation did worse than predicting no change. They are those of ideal, clean faces, and can be many times the measured ones, above all on diamond, SiC and nitrides. Our DFT code often warns that a k-mesh, which is shifted off Γ, lacks the crystal's symmetry. For 107 bulk crystals with that warning, the HSE06 gaps were within 0.1 eV of VASP's. Its effect on the slabs is untested. ", "warnings": ["The joined cell has rearranged, moving an atom of In in In by 2.1 Å, and another search could end elsewhere.", "The crystals have begun to react or mix, and the values include that. These atoms have lost at least half of their shortest bonds to their own crystal, and are bonded to the other: 1 In of In (from In to S).", "The calculated cell of In differs in shape from its measured one by over 5%, so the fit and the strains may not be the real crystal's."]}, "run_times": ["structure search with the learned potential PET-MAD and D3 (138 atoms): 190 s on 16 vCPUs (AMD EPYC).", "r²SCAN+rVV10 potentials and edges of a bulk crystal in our DFT code (2 atoms): 13 s on 16 vCPUs (Intel Xeon).", "HSE06 band edges of a bulk crystal in our DFT code (2 atoms): 7 s on 16 vCPUs (Intel Xeon).", "r²SCAN+rVV10 relaxation of a slab in our DFT code, 3 runs (50 to 138 atoms): 58 to 1,686 s each on 16 vCPUs (AMD EPYC).", "r²SCAN+rVV10 single point of a slab in our DFT code, 3 runs (50 to 138 atoms): 59 to 376 s each on 16 vCPUs (AMD EPYC, Intel Xeon)."]}